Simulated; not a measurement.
{"formula": "KSbSe2", "space_group": "P-1", "property": "dielectric response", "method": {"name": "r²SCAN perturbation theory for the field, and r²SCAN+rVV10 finite displacements for the vibrations, at 0 K", "program": "dft", "known_error": "In our tests against measurements, in r²SCAN, electronic permittivities of main-group and closed-shell compounds were typically 4% too high (65 crystals), and static ones from 20 to 40 were 16% off (20, mostly measured at room temperature)."}, "notes": ["The indices and the reflectance, at normal incidence, hold well below the gap and above the vibrations, and the polarisability is by Clausius and Mossotti's relation. A single permittivity is a mean over directions, and the single index and the reflectance follow from the mean electronic permittivity. The principal indices are listed lowest first, and the birefringence is their spread.", "Tensors have x along a and y in the plane of a and b, and a Born tensor is that of the atom at its site's listed position, with a row for each direction of the field. An element's sites are numbered in the structure's order.", "The listed frequencies are harmonic, at Γ and transverse, with each degenerate set given once. Stability away from Γ wasn't calculated.", "The values leave out spin–orbit coupling.", "The remaining notes are on the crystal's structure and ground state.", "The gap in r²SCAN+rVV10 is typically 20 to 30% too narrow, by our tests."], "values": {"static_permittivity": 25.7, "electronic_permittivity": 6.62, "ionic_permittivity": 19.1, "refractive_index": 2.57, "principal_refractive_indices": [2.32, 2.344, 3.0], "birefringence": 0.68, "reflectance_below_the_gap": 0.194, "electronic_polarisability_Å3_per_formula_unit": 18.8, "static_permittivity_tensor": [[8.88, -1.31, 6.78], [-1.31, 12.3, -13.2], [6.78, -13.2, 55.9]], "electronic_permittivity_tensor": [[5.67, -0.22, 0.89], [-0.22, 5.56, -0.59], [0.89, -0.59, 8.64]], "born_charges_e": [{"site": "K1", "mean": 1.35, "tensor": [[1.37, 0.13, -0.04], [0.1, 1.39, 0.01], [-0.17, -0.02, 1.28]]}, {"site": "K2", "mean": 1.32, "tensor": [[1.18, -0.02, -0.09], [0.07, 1.3, -0.04], [-0.07, -0.03, 1.47]]}, {"site": "Sb1", "mean": 2.79, "tensor": [[1.69, 0.68, 0.92], [0.42, 1.17, -0.06], [0.87, 0.78, 5.51]]}, {"site": "Sb2", "mean": 2.77, "tensor": [[1.85, -0.96, 0.69], [-0.73, 2.3, -1.04], [0.91, -1.87, 4.17]]}, {"site": "Se1", "mean": -2.04, "tensor": [[-0.79, -0.59, -0.48], [-0.11, -1.97, 0.08], [0.06, -0.82, -3.37]]}, {"site": "Se2", "mean": -2.15, "tensor": [[-2.1, 0.05, -0.44], [0.47, -0.93, 0.15], [-0.82, 0.18, -3.4]]}, {"site": "Se3", "mean": -1.84, "tensor": [[-0.82, 0.77, -0.2], [0.12, -2.05, 0.34], [-0.02, 1.26, -2.64]]}, {"site": "Se4", "mean": -2.2, "tensor": [[-2.39, -0.07, -0.35], [-0.34, -1.21, 0.55], [-0.76, 0.52, -3.0]]}], "infrared_active_frequencies_cm-1": [24, 29, 53, 57, 70, 84, 87, 96, 102, 111, 115, 122, 130, 131, 141, 156, 164, 203, 208, 226, 227], "permittivity_that_each_adds": [9.01, 0.03, 0.22, 0.09, 0.12, 3.62, 0.94, 2.68, 0.48, 0.16, 0.06, 0.42, 0.08, 0.32, 0.21, 0.1, 0.07, 0.08, 0.27, 0.12, 0.02], "other_optical_frequencies_cm-1": [33, 36, 42, 49, 54, 57, 64, 87, 89, 94, 98, 104, 110, 124, 126, 132, 140, 142, 156, 168, 204, 211, 218, 224], "highest_polar_longitudinal_frequency_cm-1": 237}, "structure": {"cell": {"a": 6.435, "b": 6.435, "c": 12.427, "alpha": 99.34, "beta": 99.13, "gamma": 103.32}, "sites": [["K", "2i", 0.063, 0.3236, 0.1538], ["K", "2i", 0.4125, 0.7244, 0.5868], ["Sb", "2i", 0.0772, 0.1989, 0.65], ["Sb", "2i", 0.4897, 0.7742, 0.087], ["Se", "2i", 0.0681, 0.216, 0.4066], ["Se", "2i", 0.1009, 0.2142, 0.8796], ["Se", "2i", 0.4757, 0.8155, 0.8628], ["Se", "2i", 0.493, 0.2524, 0.6753]], "relaxed_in": "r²SCAN+rVV10", "starting_structure": "a measured one from the Crystallography Open Database"}, "ground_state": {"method": "r²SCAN+rVV10", "program": "dft", "energy_above_hull_meV_per_atom": 0, "magnetic_order": "none"}, "notes_on_the_results": {"notes": ["Of the 19.1 that the ions add to the mean permittivity, 9.01 comes from the vibration at 24 cm⁻¹ (kinetic energy 53% Sb and 43% Se), 3.62 from that at 84 cm⁻¹ (46% Sb, 38% Se and 16% K) and 2.68 from that at 96 cm⁻¹ (50% K, 35% Se and 16% Sb). The polar vibrations' mean frequency, weighted by what each adds and taken over inverse squares, is 33 cm⁻¹.", "The lowest optical vibration's kinetic energy is 53% Sb and 43% Se, and the highest one's 61% Se and 39% Sb.", "The structure's symmetry forbids piezoelectricity."]}, "run_times": {"this_property": ["r²SCAN+rVV10 finite-difference Γ-point phonons with their ground state (16 atoms, 36 k-points): 9.9 min on 16 vCPUs (Intel Xeon).", "r²SCAN DFPT permittivity and Born charges with their ground state (16 atoms, 36 k-points, further k-points of its own for the field's response): 8.1 min on 4 vCPUs (Intel Xeon Platinum 8259CL).", "Together these used 3.2 vCPU-hours."]}}